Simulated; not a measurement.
{"formula": "YMoN2", "space_group": "Pnma", "property": "optical response and colour of a metal", "method": {"name": "r²SCAN", "program": "dft", "known_error": "In our tests on 21 metals, its reflectance near 633 nm missed the measured one by 4 percentage points in the median, but by 19 to 28 in copper, TiN and AuAl₂, and in an earlier test by 38 in VN."}, "notes": ["The spectrum is that of independent particles, without local fields or spin–orbit coupling. The free electrons' damping isn't calculated, but taken as 0.1 eV. The transitions between bands are smeared by 0.1 eV, and their lifetimes, which would smooth peaks and dips, are left out.", "A reflectance is a flat surface's at normal incidence, and the colour is that of its mirror reflection in daylight. They and ε are means over polarisations. The film is free-standing and has that mean ε, and the sunlight is AM1.5G. The sphere is far smaller than the wavelength, and a value for a range is a mean over photon energy. The dip is the lowest clear local minimum from 390 to 750 nm, and its place is only rough.", "The lowest plasmon is taken as the first energy at which ε₁ rises through zero with an ε₂ under 2, or under 5 if that zero is sharp. The strongest peak of energy loss can lie far higher. Over 8 eV ε₁ often grazes zero, so the plasmon can be many eV wide, and another zero could have counted. Its energy hasn't been tested against measurement."], "structure": {"cell": {"a": 5.705, "b": 3.189, "c": 10.548}, "sites": [["Y", "4c", 0.0777, 0.25, 0.1468], ["Mo", "4c", 0.4364, 0.25, 0.9083], ["N", "4c", 0.1649, 0.25, 0.7496], ["N", "4c", 0.2589, 0.25, 0.4928]], "relaxed_in": "r²SCAN", "starting_structure": "a calculated one from the Alexandria database"}, "values": {"unscreened_plasma_energy_of_free_electrons_eV": 1.91, "least_unscreened_plasma_energy_over_polarisations_eV": 1.63, "polarisation_of_plasmon_and_onset": "along b", "lowest_plasmon_eV": 14.41, "interband_onset_eV": null, "reflectance_percent": {"450 nm": 40, "550 nm": 37, "633 nm": 37, "650 nm": 37}, "permittivity_at_633_nm": {"ε1": 11, "ε2": 10}, "dip_in_reflectance": {"wavelength_nm": 580, "reflectance_percent": 36}, "interband_ε2": {"0.5 eV": 10, "0.75 eV": 11, "1 eV": 13, "1.25 eV": 14, "1.5 eV": 12, "2 eV": 10, "3 eV": 14, "5 eV": 8.0}, "colour_CIELAB": {"L*": 67, "a*": 0, "b*": -3, "C*": 3}, "sunlight_absorbed_by_an_opaque_piece_percent": 60, "daylight_through_a_10_nm_film_percent": 37, "width_of_hyperbolic_range_eV": 0.0, "absorption_of_a_small_sphere_in_water_um2_per_um3": {"400 to 700 nm": 8.3, "700 to 1350 nm": 4.6}, "mean_interband_ε2_from_800_to_2500_nm": 12}, "ground_state": {"method": "r²SCAN", "program": "dft", "energy_above_hull_meV_per_atom": 0, "magnetic_order": "none"}, "notes_on_the_results": {"notes": ["The free electrons' plasma energy is 1.91 eV (1.6 along a, 2.3 along b and 1.7 along c). The plasmon is given for light polarised along b, where the crystal conducts best. That polarisation's ε₁ first rises through zero at 0.47 eV, but with an ε₂ of 15 that is too damped to count as a plasmon. The lowest zero that is sharp, or has little loss, is the plasmon at 14.41 eV.", "Up to 8 eV, the mean ε₂ of the transitions between bands has local peaks of 14 at 1.2 eV and 15 at 3.1 eV. For light polarised along b, the ε₂ of the transitions between bands is already over 1 at 0.3 eV, the lowest energy that is looked at, so no onset is given. A clear window, in which it stays under 1 just above the plasmon, is looked for only where the plasmon lies under 5 eV.", "At 633 nm, by axis, ε is 7.5 + 5.0i along a, 14 + 12i along b and 10 + 13i along c. Depending on the polarisation, it reflects 27% along a, 42% along b and 42% along c, a contrast of 15 points.", "The absorption of a small sphere of it in water has no strong, clear peak between 0.5 and 5 eV, but rises to 37 μm² per μm³ by 5 eV. The sphere's plasmon needs ε₁ near −3.5 and a small ε₂.", "From 6.07 eV to 8 eV, the highest that is looked at, ε₁ is negative for one polarisation and positive for another, and that is the widest of several such stretches. But to count as hyperbolic it has to be larger in size than ε₂ in both, and no such range is 0.05 eV wide. Within that stretch it comes nearest at 7.58 eV, where ε is 2.5 + 12i along a, 1.4 + 6.8i along b and −1.6 + 7.8i along c."]}, "run_times": {"this_property": ["r²SCAN single point with independent-particle optics (16 atoms, 300 k-points, 102 empty bands): 48 min on 4 vCPUs (AMD EPYC)."]}}